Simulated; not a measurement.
{"formula": "Pt", "space_group": "Fm-3m", "property": "band gap", "method": {"name": "HSE06, without phonons or spin–orbit coupling", "program": "dft", "known_error": "In our tests HSE06 closed several narrow gaps, of up to 0.3 eV, and an optical one of 0.75 eV. A zero can also be false where the real crystal has a lower symmetry."}, "caution": "The crystal's structure or ground state is in some doubt; see the notes after the results.", "structure": {"cell": {"a": 3.94}, "sites": [["Pt", "4a", 0, 0, 0]], "relaxed_in": "r²SCAN", "starting_structure": "a measured one from the Crystallography Open Database"}, "values": {"band_gap_eV": 0.0, "band_gap_with_spin_orbit_eV": null}, "measured": ["Measured: band gap 0 eV (a metal, no gap)."], "ground_state": {"method": "r²SCAN", "program": "dft", "energy_above_hull_meV_per_atom": 0, "band_gap_eV": 0.0, "band_gap_with_spin_orbit_eV": 0.0, "magnetic_order": "none"}, "notes_on_the_results": {"notes": ["HSE06 with spin–orbit coupling wasn't run, since so plain a metal would have no gap with it either.", "The remaining notes are on the crystal's structure and ground state.", "Learned potentials relaxed some other structures of this formula and put them higher, and DFT didn't calculate them, so one may still be lower."]}, "run_times": {"this_property": ["HSE06 single point with band energies (1 atom, 10×10×10 k-mesh, bands at 7 k-points): 18 s on 16 vCPUs (AMD EPYC)."]}}